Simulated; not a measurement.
{"material": "perovskite BaTiO₃, as a (111) film at −2% biaxial strain", "wanted": "its permittivity, soft modes and gap, as a capacitor's dielectric", "series": ["perovskite ATiO₃, as a (111) film at −2% biaxial strain: A changes", "perovskite BaTiO₃, as a (hkl) film at −2% biaxial strain: the film's plane changes", "perovskite BaTiO₃, as a (111) film under biaxial strain: the strain changes", "perovskite BaMO₃, as a (111) film at −2% biaxial strain: M changes"], "method": "Plane-wave PAW DFT in VASP 6.6.1 (a patched build, r10), at 0 K and without spin, in a neutral periodic cell, Ba₄Ti₄O₁₂. It has a cutoff of 600 eV, mostly the GW potentials, a correction for Pulay stress, and 16 k-points, moved a quarter of a step off Γ. The learned potential PET-MAD searched for distortions from 33 shaken starts, and PBEsol relaxed its lowest minimum. Each functional relaxed the atoms and the lattice itself, and went on downhill wherever a vibration at Γ was unstable, alone or with a strain, whose stiffness was taken from the learned potential. So only distortions with this cell's period were tried. The film is a bulk cell with no surfaces, which can stretch and shear out of its plane. Its strain is counted from the stress-free cell's lattice in the same functional, made cubic at its own volume, and is positive in tension. Force constants are by central differences: along all 57 directions in PBEsol, and along the soft and polar ones (7 in r²SCAN+rVV10 and 7 in the LDA) in the others, with PBEsol's between the rest. Optical permittivities and Born charges are by perturbation theory, which VASP doesn't have for meta-GGAs. So each permittivity that is labelled r²SCAN+rVV10 has that functional's structure and forces, but PBEsol's optical part and Born charges on that structure. For fields of 1 MV/cm, the atoms are relaxed at fixed strain under the field's forces on their zero-field Born charges, with the symmetry that the field leaves. Gaps are on a finer mesh through Γ. A hybrid's is for the r²SCAN+rVV10 structure, as PBEsol's gap there plus the hybrid's change from it on a coarse mesh. The dielectric-dependent hybrid is PBE0 with its share of exact exchange set to 1 over PBEsol's mean optical permittivity there.", "definitions": "Permittivities are relative and at fixed strain, for one domain with classical ions at 0 K, and have no part from moving walls, hopping defects or carriers. a, b and c are the conventional axes of the ideal perovskite structure, as this cell deforms them. Where it shears them, values along a, b and c are along the three perpendicular directions that lie nearest to them. A mean is a third of the trace. A numerical range is for every force constant being 0.1 eV/Å² stiffer or softer, and a permittivity is given as over a value where a direction that carries a dipole is too flat to resolve. The permittivity between two fields is the change in electric displacement over the change in field, each applied to the relaxed cell. An axis's soft mode is the lowest transverse vibration that gives at least a tenth of the ions' permittivity along it, or else the one that gives most. Where several give about a tenth, a slight change in the forces can change which that is. Even with no strain, a film's plane can split equal vibrations, and so their share. A negative frequency is an imaginary one. A polar distortion is one that allows a polarisation which the ions on their ideal sites wouldn't, and may be only a dopant's off-centring. Shifts are from the nearest ideal sites, less the anions' mean shift. Their polarisation has no part from the electrons, and includes that of the atoms that move around a dopant or vacancy, which isn't ferroelectricity. Space groups hold within 0.012 Å, and coordinations are Hoppe's effective ones. A cell's framework is the bonds of the cations on Ti's sites, up to 1.3 times each one's mean length. The cell counts as its phase while it keeps most of the ideal framework's bonds, gains few others, and keeps roughly its shape, so it may be tilted, distorted, or rebuilt around a dopant.", "known_errors": ["Against measurements, where the first method is judged by marks that were set beforehand. In these checks alone, a cell with any polar distortion counts as having a 1/ε of 0, since none of the measured crystals is ferroelectric.", "1/ε of titanates and KTaO₃ at room temperature, in r²SCAN+rVV10, PBEsol and the LDA: 5 values are off by a mean 46%, 61% and 32%, or with signs −43%, −61% and −12% (mark 20%). That misses. Scored again afterwards, with each polar cell's own permittivity: 5 values are off by a mean 36%, 42% and 32%, or with signs −33%, −41% and −12%.", "1/ε of rutile, titanates and BaZrO₃ under 50 K, in r²SCAN+rVV10, PBEsol and the LDA: 6 values are off by a mean 32%, 49% and 31%, or with signs −27%, −49% and −2.7% (mark 20%). That misses.", "1/ε between undoped oxides or their axes, in r²SCAN+rVV10, PBEsol and the LDA: 20 changes are off by 23%, 24% and 26% of their mean size (mark 50%); the sign is right in 20, 20 and 20 of 20 (mark 80%). That passes. Scored again afterwards, with each polar cell's own permittivity: 20 changes are off by 24%, 26% and 26% of their mean size; the sign is right in 20, 19 and 20 of 20.", "Whether a crystal, alloy or strained film is ferroelectric when cold, in r²SCAN+rVV10, PBEsol and the LDA: it's right in 17, 15 and 17 of 19 (mark 80%). That passes.", "Anatase's soft mode under strain, with no measurement on strained rutile, in r²SCAN+rVV10, PBEsol and the LDA: 3 changes are off by 113%, 121% and 62% of their mean size (mark 50%); the sign is right in 3, 3 and 3 of 3 (mark 100%). That misses.", "SrTiO₃'s permittivity between ±1 MV/cm at room temperature, from a fit that is probably extrapolated, and which of two directions in rutile a field lowers more, in r²SCAN+rVV10, PBEsol and the LDA: 1 value is off by 39%, 54% and 17%, or with signs 39%, 54% and 17% (mark 30%); the sign is right in 1, 1 and 1 of 1 (mark 100%). That misses.", "Undoped oxides' soft modes at room temperature, in r²SCAN+rVV10, PBEsol and the LDA: 11 values are off by a mean 17%, 27% and 15%, or with signs −14%, −27% and −9% (mark 15%). That misses.", "Lattice constants from rutile to RuO₂, IrO₂ and SnO₂, in r²SCAN+rVV10, PBEsol and the LDA: 6 changes are off by 10%, 17% and 16% of their mean size (mark 20%); the sign is right in 6, 6 and 6 of 6 (mark 100%). That passes.", "Undoped oxides' lattice constants at room temperature, in r²SCAN+rVV10, PBEsol and the LDA: 12 values are off by a mean 0.2%, 0.3% and 1.2%, or with signs −0.2%, −0.3% and −1.2% (mark 0.5%). That passes.", "Undoped oxides' optical permittivity, which for the first method is PBEsol's on its structure, in r²SCAN+rVV10, PBEsol and the LDA: 7 values are off by a mean 15%, 16% and 15%, or with signs 15%, 16% and 15% (mark 10%). That misses.", "Undoped oxides' gaps, mostly optical ones, in HSE06, the dielectric-dependent hybrid, r²SCAN+rVV10, PBEsol and the LDA: 18 values are off by a mean 8%, 6%, 29%, 42% and 40%, or with signs −2.6%, 3.0%, −29%, −42% and −40% (mark 10%); 11 changes are off by 38%, 20%, 38%, 48% and 43% of their mean size (mark 50%); the sign is right in 10, 11, 10, 9 and 10 of 11 (mark 80%). That passes.", "A ferroelectric cell's permittivity is that of one frozen domain. So a dopant or strain that makes it more polar can lower it here, and yet raise it at room temperature, by bringing the Curie point nearer. No such permittivity has a check against measurements.", "A finer k-mesh moved a soft mode's force constant by up to 0.1 eV/Å² in rutile, anatase and SrTiO₃, which is about 3% of a permittivity of 100, and 30% of one of 1,000. Equivalent axes can differ by as much. Four cases were repeated whole on finer meshes, which moved their gaps by under 1%.", "In the first 63 repeats in Quantum ESPRESSO, with other potentials, PBEsol's 1/ε differed by a median 3%. Soft crystals differed more: KTaO₃'s permittivity was about 330 here and 2,500 there, and BaO's 109 and 75.", "The learned potential slightly favours polar forms. Of the first 135 cells that were searched again from another seed, two ended lower, by 1 and 4 meV per formula unit. "], "doubts": ["Some of these results are doubtful; see the notes after them."], "static_permittivity_normal_to_the_film": {"r²SCAN+rVV10": 44.5, "PBEsol": 55.2, "LDA": 134}, "static_permittivity_along_a_b_c": {"r²SCAN+rVV10": [62.7, 62.7, 62.7], "PBEsol": [73.8, 73.8, 73.8], "LDA": [155, 155, 155]}, "mean_static_permittivity": {"r²SCAN+rVV10": 62.7, "PBEsol": 73.8, "LDA": 155}, "principal_static_permittivities": {"r²SCAN+rVV10": [44.5, 71.8, 71.8], "PBEsol": [55.2, 83.2, 83.2], "LDA": [134, 166, 166]}, "optical_permittivity_along_a_b_c": {"PBEsol on the r²SCAN+rVV10 structure": [6.17, 6.17, 6.17], "PBEsol": [6.24, 6.24, 6.24], "LDA": [6.52, 6.52, 6.52]}, "normal to the film": {"static_permittivity's_numerical_range": {"r²SCAN+rVV10": [43.8, 45.2], "PBEsol": [54.1, 56.3], "LDA": [129, 141]}, "permittivity_between_fields_of_±1_MV_per_cm": {"r²SCAN+rVV10": 45.6, "PBEsol": 58.2, "LDA": 320}, "polarisation_gained_in_each_field_uC_per_cm2": {"r²SCAN+rVV10": [3.5, 4.39], "PBEsol": [4.27, 5.86], "LDA": [8.07, 48.5]}, "energy_stored_in_each_field_J_per_cm3": {"r²SCAN+rVV10": [1.69, 2.31], "PBEsol": [2.07, 3.17], "LDA": [3.62, 3.6]}}, "soft_mode_along_a_b_c_per_cm": {"r²SCAN+rVV10": [193, 193, 193], "PBEsol": [178, 178, 178], "LDA": [131, 131, 131]}, "its_share_of_the_ions'_permittivity": {"r²SCAN+rVV10": [0.61, 0.61, 0.61], "PBEsol": [0.64, 0.64, 0.64], "LDA": [0.7, 0.7, 0.7]}, "the_cell's_lowest_and_highest_optical_vibration_per_cm": {"PBEsol": [105, 788]}, "gap_eV": {"r²SCAN+rVV10": 2.59, "PBEsol": 2.15, "LDA": 1.93, "HSE06": 3.69, "dielectric-dependent hybrid": 3.64}, "dielectric-dependent_hybrid's_share_of_exact_exchange": 0.162, "space_group": {"r²SCAN+rVV10": "R3m, with a polar distortion", "PBEsol": "R3m, with a polar distortion", "LDA": "R3m, with a polar distortion"}, "a_b_c_A": {"r²SCAN+rVV10": [3.965, 3.965, 3.965], "PBEsol": [3.95, 3.95, 3.95], "LDA": [3.909, 3.909, 3.909]}, "angles_deg": {"r²SCAN+rVV10": [88.9, 88.9, 88.9], "PBEsol": [88.8, 88.8, 88.8], "LDA": [88.8, 88.8, 88.8]}, "volume_per_formula_unit_A3": {"r²SCAN+rVV10": 62.29, "PBEsol": 61.61, "LDA": 59.69}, "mean_polar_shift_of_Ti_along_a_b_c_A": {"r²SCAN+rVV10": [0.087, 0.087, 0.087], "PBEsol": [0.082, 0.082, 0.082], "LDA": [0.051, 0.051, 0.048]}, "polarisation_of_the_ions'_shifts_by_formal_charges_uC_per_cm2": {"r²SCAN+rVV10": 19.6, "PBEsol": 18.8, "LDA": 11.8}, "mean_angle_at_the_anions_that_join_octahedra_deg": {"r²SCAN+rVV10": 173.4, "PBEsol": 173.7, "LDA": 176.0}, "as_a_film": {"normal_along_a_b_c": [0.58, 0.58, 0.58], "mean_stress_in_the_plane_GPa": {"r²SCAN+rVV10": -7.1, "PBEsol": -6.9, "LDA": -8.0}, "energy_over_the_stress-free_cell_meV_per_formula_unit": {"r²SCAN+rVV10": 50.6, "PBEsol": 49.3, "LDA": 56.3}}, "what_explains_them_in_r²SCAN+rVV10": {"by_element": {"Ba": {"mean_bond_A": 2.799, "shortest_bond_A": 2.774, "coordination": 11.9, "largest_shift_A": 0.08, "mean_PBEsol_born_charge_along_a_b_c_e": [2.8, 2.8, 2.8]}, "Ti": {"mean_bond_A": 1.954, "shortest_bond_A": 1.886, "coordination": 5.5, "largest_shift_A": 0.15, "mean_PBEsol_born_charge_along_a_b_c_e": [6.53, 6.53, 6.53]}, "O": {"largest_shift_A": 0.01, "mean_PBEsol_born_charge_along_a_b_c_e": [-3.11, -3.11, -3.11]}}, "framework's_bonds": {"ideal": 24, "lost": 0, "new": 0}, "valence_edge": {"over_the_mean_potential_at_the_oxygen_cores_eV": 122.05, "elements'_shares": {"O": 0.99}}, "conduction_edge": {"over_the_mean_potential_at_the_oxygen_cores_eV": 124.63, "elements'_shares": {"Ti": 0.9, "O": 0.08}}}, "changes": {"from": "perovskite BaTiO₃, as a (111) film at 0% biaxial strain", "1000 over the static permittivity normal to the film": {"r²SCAN+rVV10": 5.5, "PBEsol": 3.1, "LDA": -2.1, "methods_agree_on_the_sign": "no"}, "1000 over the mean static permittivity": {"r²SCAN+rVV10": -3.9, "PBEsol": -3.8, "LDA": -4.6, "methods_agree_on_the_sign": "yes"}, "the permittivity between fields of ±1 MV/cm normal to the film": {"r²SCAN+rVV10": -16.6, "PBEsol": -15.2, "LDA": 118.0, "methods_agree_on_the_sign": "no"}, "the gap, in eV": {"r²SCAN+rVV10": -0.13, "PBEsol": -0.14, "LDA": -0.19, "HSE06": -0.14, "dielectric-dependent hybrid": -0.2, "methods_agree_on_the_sign": "yes"}}, "r²SCAN+rVV10_structure": {"cell_A": [[4.003, 4.003, 0.078], [3.926, -3.926, 0.0], [-0.078, -0.078, -7.929]], "fractional_positions": {"Ba": "0.0047 0.0000 0.4976; 0.0047 0.0000 0.9976; 0.5047 0.5000 0.4976; 0.5047 0.5000 0.9976", "Ti": "0.0150 0.5000 0.7425; 0.0150 0.5000 0.2425; 0.5150 0.0000 0.7425; 0.5150 0.0000 0.2425", "O": "0.9948 0.5000 0.5047; 0.9948 0.5000 0.0047; 0.2427 0.2521 0.7526; 0.4948 0.0000 0.5047; 0.2427 0.2521 0.2526; 0.4948 0.0000 0.0047; 0.2427 0.7479 0.7526; 0.2427 0.7479 0.2526; 0.7427 0.2479 0.7526; 0.7427 0.7521 0.7526; 0.7427 0.2479 0.2526; 0.7427 0.7521 0.2526"}}, "notes_on_the_results": {"doubts": ["The functionals differ more than twofold on the static permittivity normal to the film.", "In the LDA a field of 1 MV/cm seems to switch the cell to another polarisation or form, which may even lie slightly lower, so the permittivity between the fields includes that jump, and may not be reversible.", "In r²SCAN+rVV10, PBEsol and the LDA the cell is polar, so its permittivity may be a frozen ferroelectric's, and far from that at room temperature."]}, "run_times": ["a search with the learned potential PET-MAD, 2 runs (20 atoms): 81 to 104 s each on 16 vCPUs (AMD EPYC).", "PBEsol relaxation in VASP, 6 runs (20 atoms): 166 to 265 s each on 16 vCPUs (AMD EPYC, Intel Xeon).", "PBEsol forces on displaced atoms in VASP, 4 runs (20 atoms): 767 to 931 s each on 16 vCPUs (AMD EPYC).", "r²SCAN+rVV10 relaxation in VASP, 2 runs (20 atoms): 628 to 675 s each on 16 vCPUs (AMD EPYC).", "PBEsol permittivity and Born charges by perturbation theory in VASP, 3 runs (20 atoms): 581 to 1,120 s each on 16 vCPUs (AMD EPYC, Intel Xeon).", "r²SCAN+rVV10 forces on displaced atoms in VASP, 5 runs (20 atoms): 598 to 1,068 s each on 16 vCPUs (AMD EPYC, Intel Xeon).", "r²SCAN+rVV10 relaxation under constant forces in VASP, 2 runs (20 atoms): 767 to 942 s each on 16 vCPUs (AMD EPYC, Intel Xeon).", "r²SCAN+rVV10 levels on a fine mesh in VASP (20 atoms): 462 s on 16 vCPUs (AMD EPYC).", "PBEsol relaxation under constant forces in VASP, 2 runs (20 atoms): 232 to 233 s each on 16 vCPUs (AMD EPYC).", "PBEsol levels on a fine mesh in VASP, 3 runs (20 atoms): 127 to 291 s each on 16 vCPUs (AMD EPYC, Intel Xeon).", "LDA relaxation in VASP, 2 runs (20 atoms): 174 to 299 s each on 16 vCPUs (AMD EPYC, Intel Xeon).", "LDA forces on displaced atoms in VASP, 3 runs (20 atoms): 169 to 547 s each on 16 vCPUs (AMD EPYC).", "LDA permittivity and Born charges by perturbation theory in VASP (20 atoms): 621 s on 16 vCPUs (AMD EPYC).", "LDA relaxation under constant forces in VASP, 2 runs (20 atoms): 349 to 837 s each on 16 vCPUs (AMD EPYC).", "LDA levels on a fine mesh in VASP (20 atoms): 181 s on 16 vCPUs (AMD EPYC).", "HSE06 single point in VASP, 2 runs (20 atoms): 322 to 410 s each on 32 vCPUs (AMD EPYC).", "dielectric-dependent hybrid single point in VASP (20 atoms): 557 s on 32 vCPUs (AMD EPYC)."]}